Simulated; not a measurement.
{"formula": "LiPuIr", "space_group": "P4/nmm", "property": "relaxed structure and formation energy", "method": {"name": "r²SCAN", "program": "dft", "known_error": "On compounds of Pa to Cm in our tests, with or without rVV10, it missed over 50 measured formation enthalpies by 0.07 to 0.08 eV per atom and 147 volumes by 2.2% on average."}, "notes": ["A learned potential took the relaxation's first steps, and DFT finished it. No distortion of lower symmetry was looked for, except any that an order of spins or orbitals brings, so the crystal may be unstable against one.", "The values with spin–orbit coupling rest on a further run, with no atom moved and the spins started along c. All the others leave it out. With Pa to Cm we haven't tested the coupling's effect on the formation energy against measurement, and it can differ much between functionals and between programs.", "The hull is built from a list of measured and predicted phases of these elements, in the same method. Most of those were relaxed by a learned potential and then loosely by DFT, which in a few left the potential's cell as it was.", "In our tests the cohesive energies of 22 transition metals missed by 0.4 eV per atom on average, and a compound carries its elements' errors in proportion.", "In our tests the cohesive energies of Th to Cm missed by up to 1 eV per atom.", "The density takes Pu's mass number as 244.", "The states at the Fermi level are averaged over about 0.1 eV.", "Our list of phases has no other structure of this formula, so none was compared.", "A partly filled 5f shell has several states in r²SCAN, and a calculation can end in one that is up to 0.1 eV per atom above the lowest, with another gap and another ranking of the magnetic orders. In our tests, r²SCAN's volumes for metals with moments on plutonium ran from 6% too small to 10% too large.", "The moments on plutonium are the spins alone, without the orbital moment, which opposes the spin and is usually as large or larger. The real moments on plutonium, and their order, may be quite different, and in many such metals they vanish. With five 5f electrons plutonium's real moment is about 1 μB at most, and with six it is zero, so a larger spin here doesn't mean a larger real moment.", "Plutonium has no stable isotope, so this crystal is radioactive.", "DFT can miss strong correlation in the 5f bands of plutonium, so the real states at the Fermi level may be quite different.", "r²SCAN can give a metal moments that are too large, or that the real one lacks, and can choose the wrong order."], "caution": "Some of these results are doubtful; see the notes after them.", "values": {"formation_energy_eV_per_atom": -0.494, "energy_above_hull_meV_per_atom": 0, "cohesive_energy_eV_per_atom": 4.47, "band_gap_eV": 0.0, "states_at_fermi_level_per_eV_per_atom": 0.82, "unenhanced_sommerfeld_coefficient_mJ_per_K2_per_mol_of_atoms": 1.94, "density_g_per_cm3": 12.84, "volume_Å3_per_atom": 19.1, "magnetic_order": "antiferromagnetic", "kind_of_order_is_decided_in_this_method": true, "net_moment_μB_per_formula_unit": 0.0, "formation_energy_with_spin_orbit_eV_per_atom": -0.504, "band_gap_with_spin_orbit_eV": 0.0, "states_at_fermi_level_with_spin_orbit_per_eV_per_atom": 0.88, "dimensions_of_bonding": 3, "is_polar": false, "nearest_neighbours_Å": {"Li–Li": 2.75, "Pu–Ir": 2.8}, "neighbours": {"Li": "4 Li at 2.75 Å, 4 Ir at 2.83 Å and 4 Pu at 3.21 Å [cuboctahedron]", "Pu": "5 Ir (4 at 2.80 and 1 at 2.97 Å) and 4 Li at 3.21 Å", "Ir": "5 Pu (4 at 2.80 and 1 at 2.97 Å) and 4 Li at 2.83 Å"}, "shortest_distances_of_other_pairs_Å": {"Pu–Pu": 3.7, "Ir–Ir": 3.89}, "lowest_mixture_of_other_formulas": [{"formula": "LiPu4Ir3", "space_group": "I4/mcm", "share_of_atoms": 0.667, "formation_energy_eV_per_atom": -0.581, "structure_is_from": "Alexandria"}, {"formula": "Li3Ir2", "space_group": "P4_132", "share_of_atoms": 0.208, "formation_energy_eV_per_atom": -0.314, "structure_is_from": "our own calculations"}, {"formula": "Li", "share_of_atoms": 0.125}], "energy_above_that_mixture_meV_per_atom": -41}, "structure": {"origin_choice": 2, "cell": {"a": 3.892, "c": 7.567}, "sites": [["Li", "2a", 0.75, 0.25, 0], ["Pu", "2c", 0.25, 0.25, 0.3367], ["Ir", "2c", 0.25, 0.25, 0.7287]], "relaxed_in": "r²SCAN", "before_relaxation": {"source": "a calculated one from the Alexandria database", "space_group": "P4/nmm", "origin_choice": 2, "cell": {"a": 3.88, "c": 7.6}, "sites": [["Li", "2a", 0.75, 0.25, 0], ["Pu", "2c", 0.25, 0.25, 0.344], ["Ir", "2c", 0.25, 0.25, 0.7285]]}}, "notes_on_the_results": {"notes": ["The formation energy is relative to bcc Li, distorted δ-Pu (not its usual form, antiferromagnetic in r²SCAN, unlike the real metal) and fcc Ir.", "The relaxed crystal is itself among the listed phases, one from Alexandria.", "A distortion to a lower symmetry strains the crystal by up to 0.5% and shifts atoms by up to 0.08 Å, which is averaged out in the structure that is given."]}, "run_times": {"relaxation_and_ground_state": ["The learned potential PET-OMat, first guess at the structure, which DFT may not use (6 atoms): 6 s on 4 vCPUs (AMD EPYC).", "r²SCAN single point, 14 runs (spin-polarised): from 17 s (6 atoms, 294 k-points, light settings) to 2.4 min (12 atoms, 150 k-points, light settings) on 4 vCPUs, summing to 8.8 min.", "r²SCAN single point, 2 runs (12 atoms, spin-polarised): 20 s (192 k-points, light settings) and 53 s (392 k-points) on 16 vCPUs (AMD EPYC).", "r²SCAN relaxation, 6 runs (spin-polarised): from 37 s (6 atoms, 384 k-points, 7 steps) to 11 min (12 atoms, 200 k-points, 21 steps) on 16 vCPUs (AMD EPYC), summing to 23 min.", "r²SCAN single point with band energies (12 atoms, 392 k-points, bands at 172 k-points, spin-polarised): 1.7 min on 16 vCPUs (AMD EPYC).", "r²SCAN single point with density of states (12 atoms, 96 k-points, 768-point k-mesh for the density of states, spin-polarised): 72 s on 16 vCPUs (AMD EPYC).", "r²SCAN+SOC single point with density of states (12 atoms, 96 k-points, 768-point k-mesh for the density of states): 4.2 min on 16 vCPUs (AMD EPYC).", "Together these used 8.9 vCPU-hours."]}}